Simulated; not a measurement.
{"formula": "BaCrF4", "space_group": "I4/mcm", "property": "dielectric response", "method": {"name": "r²SCAN+U (U = 1 eV on Cr) finite displacements for the vibrations and the Born charges, by forces and Berry phases, and HSE06 perturbation theory for the electronic permittivity, at 0 K, in its magnetic order", "program": "dft", "known_error": "In our tests of this method on magnetic insulators in which HSE06 gave a value, most of them with a U, the electronic permittivity was typically 5% from the measured one (12 crystals, whose mean errors reached 10%), and the static one typically 7% (15, many measured at room temperature, whose mean errors reached 21%)."}, "notes": ["Perturbation theory here doesn't take r²SCAN with spin, so the electronic permittivity is HSE06's, on the same structure.", "The indices and the reflectance, at normal incidence, hold well below the gap and above the vibrations, and the polarisability is by Clausius and Mossotti's relation. A single permittivity is a mean over directions, and the single index and the reflectance follow from the mean electronic permittivity. The principal indices are listed lowest first, and the birefringence is their spread.", "Tensors have x along a and y in the plane of a and b, and a Born tensor is that of the atom at its site's listed position, with a row for each direction of the field.", "The listed frequencies are harmonic, at Γ and transverse, with each degenerate set given once. Stability away from Γ wasn't calculated.", "The remaining notes are on the crystal's structure and ground state.", "In our tests on five chlorides and bromides, the gap in r²SCAN with a U was up to 1.5 eV too narrow. We have tested no fluoride, whose gap may be several eV too narrow.", "r²SCAN+U can choose the wrong magnetic order, or give one to a crystal that really has none."], "caution": "The crystal's structure or ground state is in some doubt; see the notes after the results.", "structure": {"cell": {"a": 6.016, "c": 11.216}, "sites": [["Ba", "4a", 0, 0, 0.25], ["Cr", "4d", 0, 0.5, 0], ["F", "16l", 0.1654, 0.6654, 0.122]], "relaxed_in": "r²SCAN+U (U = 1 eV on Cr)", "starting_structure": "a guess, made by putting other elements into another crystal's structure, and relaxing or resizing it with learned potentials"}, "values": {"static_permittivity": 6.84, "electronic_permittivity": 2.27, "ionic_permittivity": 4.57, "refractive_index": 1.51, "principal_refractive_indices": [1.502, 1.508, 1.508], "birefringence": 0.007, "reflectance_below_the_gap": 0.041, "electronic_polarisability_Å3_per_formula_unit": 7.2, "static_permittivity_tensor": [[7.37, 0, 0], [0, 7.37, 0], [0, 0, 5.76]], "electronic_permittivity_tensor": [[2.28, 0, 0], [0, 2.28, 0], [0, 0, 2.26]], "born_charges_e": [{"site": "Ba", "mean": 2.66, "tensor": [[2.72, 0, 0], [0, 2.72, 0], [0, 0, 2.53]]}, {"site": "Cr", "mean": 2.08, "tensor": [[1.85, 0.67, 0], [0.67, 1.85, 0], [0, 0, 2.52]]}, {"site": "F", "mean": -1.18, "tensor": [[-1.14, -0.07, -0.31], [-0.07, -1.14, -0.31], [-0.32, -0.32, -1.26]]}], "infrared_active_frequencies_cm-1": [86, 131, 152, 195, 230, 254, 468, 471], "permittivity_that_each_adds": [1.7, 0.5, 0.83, 0.02, 0.41, 0.52, 0.31, 0.28], "other_optical_frequencies_cm-1": [52, 80, 107, 137, 184, 196, 204, 209, 216, 218, 236, 284, 390, 462, 467, 468], "highest_polar_longitudinal_frequency_cm-1": 565}, "ground_state": {"method": "r²SCAN+U", "program": "dft", "energy_above_hull_meV_per_atom": 50, "magnetic_order": "ferromagnetic", "kind_of_order_is_decided_in_this_method": false}, "notes_on_the_results": {"notes": ["Of the 4.57 that the ions add to the mean permittivity, 1.70 comes from the vibration at 86 cm⁻¹ (kinetic energy 50% F and 45% Cr), 0.83 from that at 152 cm⁻¹ (64% F and 33% Ba) and 0.52 from that at 254 cm⁻¹ (80% F and 15% Cr). The polar vibrations' mean frequency, weighted by what each adds and taken over inverse squares, is 121 cm⁻¹.", "The lowest optical vibration's kinetic energy is 94% F, and the highest one's 57% F and 43% Cr.", "The structure's symmetry forbids piezoelectricity.", "For comparison, the crystal was relaxed again and calculated wholly in PBEsol, with a U of 2.8 eV on Cr. Its volume there is 1.7% smaller. Its gap on the k-mesh is then 3.28 eV. That gives a mean electronic permittivity of 2.50 and a static one of 7.25, with the lowest vibration at 57 cm⁻¹. That relaxation, and any run in PBEsol with phonons or Berry phases, count in this record's times, but not in its values.", "The remaining notes are on the crystal's structure and ground state.", "The lowest calculated mixture of competing phases rests on the fitted energy of Cr, with which that metal's compounds are usually off by 0.1 eV for each of its atoms, and seldom by over 0.3. Alloys and other metal-rich compounds of Cr are left out in r²SCAN+U, and one of them might lower the mixture.", "The magnetic order is undecided, since the lowest states are too close to rank with confidence.", "The gap depends on the order: in r²SCAN+U and on the same k-points, another state, with opposed spins and no net moment, has a gap that is 0.21 eV wider."]}, "run_times": {"this_property": ["r²SCAN+U finite-difference Γ-point phonons with their ground state (12 atoms, 75 k-points, spin-polarised): 73 s on 16 vCPUs (Intel Xeon).", "r²SCAN+U single point with Berry-phase polarisation, 7 runs (12 atoms, 4×4×4 k-mesh, spin-polarised): 16 to 34 s each on 4 vCPUs (Intel Xeon), summing to 3.4 min.", "r²SCAN+U single point with Berry-phase polarisation, 2 runs (12 atoms, 4×4×4 k-mesh, spin-polarised): 17 s each on 16 vCPUs (Intel Xeon).", "HSE06 single point (12 atoms, 16 k-points, spin-polarised): 53 s on 16 vCPUs (Intel Xeon).", "HSE06 DFPT permittivity and Born charges with their ground state (12 atoms, 16 k-points, further k-points of its own for the field's response, spin-polarised): 2.6 min on 16 vCPUs (Intel Xeon).", "PBEsol+U single point, 5 runs (12 atoms, spin-polarised): from 7 s (32 k-points, light settings) to 17 s (200 k-points) on 4 vCPUs (Intel Xeon), summing to 56 s.", "PBEsol+U search for the lowest filling of the orbitals, 2 runs (12 atoms, 16 k-points, spin-polarised, light settings): 6 to 14 s each on 4 vCPUs (Intel Xeon).", "PBEsol+U relaxation (12 atoms, 75 k-points, spin-polarised, 5 steps): 18 s on 4 vCPUs (Intel Xeon).", "PBEsol+U single point with band energies, 2 runs (12 atoms, 200 k-points, spin-polarised): 26 s (bands at 15 k-points) and 39 s (bands at 51 k-points) on 4 vCPUs (Intel Xeon).", "PBEsol+U DFPT Γ-point phonons, permittivity and Born charges with their ground state (12 atoms, 75 k-points, further k-points of its own for the field's response, spin-polarised): 35 s on 16 vCPUs (Intel Xeon).", "Together these used 2.0 vCPU-hours."]}}